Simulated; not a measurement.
{"formula": "CrTeSe4", "space_group": "P2/m", "property": "electric field gradients and quadrupole couplings", "method": {"name": "r²SCAN+rVV10", "program": "dft", "known_error": "In our tests on 74 crystals, none a known magnet or with a U, 83 quadrupole couplings lay typically 10% from the measured ones, but small ones can be far off, and in four salts with nearly degenerate d orbitals Fe's Mössbauer splittings were mostly 1.6 to 3 times too large."}, "notes": ["The gradients are for atoms at rest. Vzz is the tensor's principal value of largest size. A coupling is the size of eQVzz/h, for the isotope's tabulated quadrupole moment Q (Stone, IAEA, INDC(NDS)-0833, 2021). A site's number counts its element's sites in the structure's order.", "Spin–orbit coupling is left out, which can move the gradients at and beside Te. In our tests it moved some heavy elements' by next to nothing, and Bi's in Bi₂Se₃ by over half.", "The gradients are those of the magnetic state, whose order, uneven filling of the orbitals or slight distortion can give a site a gradient or an asymmetry that the structure's symmetry forbids. Where it makes a site's atoms differ, the largest is given. An NQR line leaves out the hyperfine field of that order, which would split it.", "The remaining notes are on the crystal's structure and ground state.", "Without a U, r²SCAN+rVV10 can turn an insulating sulfide or selenide with moments into a metal, as r²SCAN did GaV₄S₈ in our tests, though most such metals had no gap in HSE06 either.", "r²SCAN+rVV10 can give a metal moments that are too large, or that the real one lacks, and can choose the wrong order."], "caution": "Some of these results are doubtful; see the notes after them.", "values": {"sites": {"Cr": {"Vzz_1e21_V_per_m2": 0.72, "asymmetry": 0.38, "Vzz_axis": "at 33° to its shortest bond (to Se)", "isotope": "53Cr", "quadrupole_coupling_size_MHz": 2.6, "highest_NQR_line_MHz": 1.33}, "Te": {"Vzz_1e21_V_per_m2": 6.0, "asymmetry": 0.45}, "Se1": {"Vzz_1e21_V_per_m2": -22.8, "asymmetry": 0.3}, "Se2": {"Vzz_1e21_V_per_m2": 28.3, "asymmetry": 0.08}}}, "structure": {"cell": {"a": 5.856, "b": 3.732, "c": 6.569, "beta": 91.85}, "sites": [["Cr", "1a", 0, 0, 0], ["Te", "1f", 0, 0.5, 0.5], ["Se", "2m", 0.2635, 0, 0.3108], ["Se", "2n", 0.2446, 0.5, 0.8597]], "relaxed_in": "r²SCAN+rVV10", "starting_structure": "a calculated one from the Alexandria database"}, "ground_state": {"method": "r²SCAN+rVV10", "program": "dft", "energy_above_hull_meV_per_atom": 13, "magnetic_order": "ferromagnetic", "kind_of_order_is_decided_in_this_method": false}, "notes_on_the_results": {"notes": ["By Löwdin's projections, Cr's d orbitals hold 4.77 electrons, and dxy + dx²−y² − (dxz + dyz)/2 − dz² is +0.05, with z along the axis of Vzz. These counts move charge from anions to cations, so they compare only between sites with like neighbours, and to about 0.03 electron. A positive imbalance makes Vzz more positive, but uneven p orbitals, which aren't counted, often outweigh it.", "At Te, Se1 and Se2, a coarser mesh of k-points may change the gradient by up to a quarter, or by 0.04 × 10²¹ V/m² where it is small.", "The remaining notes are on the crystal's structure and ground state.", "The magnetic order is undecided, since the lowest states are too close to rank with confidence."]}, "run_times": {"this_property": ["r²SCAN+rVV10 single point with electric field gradients, 2 runs (6 atoms, spin-polarised): 49 s (1,296 k-points) and 87 s (2,700 k-points) on 16 vCPUs (AMD EPYC).", "r²SCAN+rVV10 single point (6 atoms, 704 k-points, spin-polarised): 35 s on 16 vCPUs (AMD EPYC).", "Together these used 46 vCPU-minutes."]}}